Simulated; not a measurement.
{"formula": "Mg6Pt5Ag", "space_group": "P2/m", "property": "Bader charges", "method": {"name": "r²SCAN, with Bader's analysis of the density", "program": "our DFT code", "known_error": "In our tests on over 100 crystals, our DFT code's and VASP's mean charges of an element differed by 0.01 e in the median, and by about 0.3 e at most, in perchlorates, where our DFT code's match a calculation with all the electrons."}, "notes": ["Sites are numbered by element in the order of the structure's list, and are given only where an element's atoms differ by 0.05 e or more.", "A Bader charge is not an oxidation state: in a salt it's usually smaller, and in an alloy it also counts how the atoms share the space.", "Our own script averages the atoms' charges, and gives any maximum of the density on a bond between two like atoms of a non-metal or metalloid to those atoms.", "Electrons between the atoms, as in an electride, count as an atom's unless the density has a maximum there.", "The values leave out spin–orbit coupling."], "values": {"mean_charges_e": {"Mg": 1.61, "Pt": -1.78, "Ag": -0.78}, "charges_of_unlike_sites_e": {"Pt1": -1.76, "Pt2": -1.72, "Pt3": -1.85}, "mean_basin_volumes_Å3": {"Mg": 5.3, "Pt": 27.2, "Ag": 22.1}}, "structure": {"cell": {"a": 4.627, "b": 5.975, "c": 6.958, "beta": 99.61}, "sites": [["Mg", "2i", 0, 0.243, 0], ["Mg", "4o", 0.3211, 0.2465, 0.6571], ["Pt", "1d", 0.5, 0, 0], ["Pt", "2m", 0.1736, 0, 0.3278], ["Pt", "2n", 0.1698, 0.5, 0.3259], ["Ag", "1e", 0.5, 0.5, 0]], "relaxed_in": "r²SCAN", "starting_structure": "a calculated one from the Alexandria database"}, "ground_state": {"method": "r²SCAN", "program": "our DFT code", "energy_above_hull_meV_per_atom": 7, "magnetic_order": "none"}, "run_times": {"this_property": ["Our DFT code, r²SCAN single point with Bader charges (12 atoms, 490 k-points): 20 s on 16 vCPUs (AMD EPYC)."]}}